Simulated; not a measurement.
{"formula": "C14H13N3O2S", "space_group": "P-1", "property": "orbital make-up of the electronic states", "method": {"name": "r²SCAN+rVV10, with Löwdin's projections of the states", "program": "our DFT code", "known_error": "In our tests on 61 crystals, our DFT code and VASP agreed within 0.05 eV on a centre and 1 point on a share nine times in ten, but another choice of orbitals often changes a share by 10 to 60% of itself, and typically moves a centre by 0.1 eV, or by 0.3 for an early metal's d and 0.7 for a metal's p."}, "notes": ["Our DFT code projects the states on free atoms' orbitals, made orthogonal by Löwdin's method, and our own script averages over energy, so counts and shares are approximate.", "A shell's centre is the mean energy of the middle 80% of its filled states, over all its element's atoms, and its marks are the means around their 10% and 90% points. Its count includes its share of the bonds, so a formally empty shell has one too.", "Energies are from the valence-band top, and states are counted down to −12 eV. A shell may have gaps between its marks, so its centre is a mean and needn't be a level. Weight in a distant band can pull a mark far out, and the centre too.", "The shares of the highest filled and the lowest empty state are means over any states that are degenerate with them. Those within 0.3 eV can differ, since a flatter band nearby can outweigh that state.", "The rest of the states lies in shells that aren't named, such as most elements' outer s, or in no orbital, as between the atoms.", "The remaining notes are on the crystal's structure and ground state.", "In a crystal of molecules, the gap in r²SCAN+rVV10 was typically 35 to 45% narrower than by G₀W₀ in our tests."], "caution": "Some of these results are doubtful; see the notes after them.", "values": {"filled_shells": {"C 2p": {"electrons_per_atom": 2.7, "centre_eV": -5.22, "lower_mark_eV": -9.4, "upper_mark_eV": -1.5}, "H 1s": {"electrons_per_atom": 0.7, "centre_eV": -5.49, "lower_mark_eV": -9.8, "upper_mark_eV": -2.7}, "O 2p": {"electrons_per_atom": 4.4, "centre_eV": -3.93, "lower_mark_eV": -7.5, "upper_mark_eV": -0.6}, "N 2p": {"electrons_per_atom": 3.2, "centre_eV": -4.87, "lower_mark_eV": -10.2, "upper_mark_eV": -1.4}, "S 3p": {"electrons_per_atom": 3.8, "centre_eV": -4.28, "lower_mark_eV": -8.4, "upper_mark_eV": -1.5}}, "shares_within_0.3_eV_of_the_valence_band_top_percent": {"C 2p": 69, "O 2p": 21, "N 2p": 6, "H 1s": 2, "the rest": 1}, "shares_within_0.3_eV_of_the_conduction_band_bottom_percent": {"C 2p": 67, "O 2p": 17, "N 2p": 6, "S 3p": 5, "H 1s": 1, "the rest": 4}, "shares_of_the_highest_filled_state_percent": {"C 2p": 68, "O 2p": 22, "N 2p": 5, "H 1s": 3, "S 3p": 1, "the rest": 1}, "shares_of_the_lowest_empty_state_percent": {"C 2p": 66, "O 2p": 21, "N 2p": 6, "S 3p": 3, "H 1s": 1, "the rest": 4}}, "structure": {"cell": {"a": 7.351, "b": 9.475, "c": 10.411, "alpha": 113.67, "beta": 91.67, "gamma": 108.18}, "sites": [["C", "2i", 0.0259, 0.2581, 0.3623], ["C", "2i", 0.0525, 0.2906, 0.1354], ["C", "2i", 0.0473, 0.8172, 0.7976], ["C", "2i", 0.2091, 0.5205, 0.0802], ["C", "2i", 0.2705, 0.3843, 0.8673], ["C", "2i", 0.2809, 0.9383, 0.3621], ["C", "2i", 0.3092, 0.2559, 0.7527], ["C", "2i", 0.3332, 0.5557, 0.9086], ["C", "2i", 0.3559, 0.5686, 0.6762], ["C", "2i", 0.4028, 0.1009, 0.1875], ["C", "2i", 0.412, 0.644, 0.8249], ["C", "2i", 0.4191, 0.6553, 0.597], ["C", "2i", 0.4595, 0.1791, 0.336], ["C", "2i", 0.4676, 0.1898, 0.109], ["H", "2i", 0.0062, 0.6295, 0.5814], ["H", "2i", 0.0287, 0.9357, 0.8526], ["H", "2i", 0.0467, 0.8298, 0.5964], ["H", "2i", 0.1826, 0.2881, 0.3847], ["H", "2i", 0.1414, 0.9213, 0.3064], ["H", "2i", 0.2038, 0.8416, 0.8167], ["H", "2i", 0.2591, 0.9067, 0.4514], ["H", "2i", 0.2563, 0.4423, 0.6232], ["H", "2i", 0.3102, -0.0277, 0.1335], ["H", "2i", 0.3524, 0.8634, 0.2879], ["H", "2i", 0.4012, 0.2986, 0.684], ["H", "2i", 0.3752, 0.5975, 0.4822], ["H", "2i", 0.4237, 0.1302, -0.0059], ["O", "2i", 0.2525, 0.1107, 0.7303], ["O", "2i", 0.4037, 0.1078, 0.4242], ["N", "2i", 0.0971, 0.2371, 0.0092], ["N", "2i", 0.1858, 0.3667, 0.9803], ["N", "2i", 0.2956, 0.6378, 0.0409], ["S", "2i", 0.1202, 0.5072, 0.227]], "relaxed_in": "r²SCAN+rVV10", "starting_structure": "a measured one from the Crystallography Open Database"}, "ground_state": {"method": "r²SCAN+rVV10", "program": "our DFT code", "energy_above_hull_meV_per_atom": 267, "magnetic_order": "none"}, "notes_on_the_results": {"notes": ["What a shell has below the lowest energy that is counted, as in the 2s bands of N, O and F, is left out, so its count can be short. That limit may run through a band here, so the marks and centres of N 2p may depend on it.", "The remaining notes are on the crystal's structure and ground state.", "Its volume ends 7% smaller than in the measured structure from which it began. The calculation leaves out thermal and zero-point expansion."]}, "run_times": {"this_property": ["Our DFT code, r²SCAN+rVV10 single point with density of states (66 atoms, 36 k-points, 336-point k-mesh for the density of states): 1.8 min on 16 vCPUs (AMD EPYC)."]}}